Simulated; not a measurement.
{"property": "how strain changes a hop's barrier", "host": "anatase TiO2", "formula": "TiO2", "defect": "an interstitial Ga", "symbol": "Ga_i", "method": "Plane-wave PAW DFT, in a supercell of 162 sites with one k-point away from Γ, Gaussian smearing of 0.01 eV and no symmetry, at 0 K and without vibrations, dispersion or spin–orbit coupling. The starts are the lowest form and the highest saddle of the lowest path for long-range travel that a search with elastic bands had found in r²SCAN, without strain and with an older build. r²SCAN relaxed the atoms to 0.005 eV/Å without strain, and to 0.01 at each strain of the series. The saddle, to twice those forces, came from a minimum-mode search that tested its curvature and order once but not its ends, and was mostly followed by relaxations across that mode and our own Newton steps along it. HSE06 and PBEsol each moved the atoms again, without strain. Each method has its own lattice and elastic constants, and its cutoff's middle is 570 eV in r²SCAN, 510 eV in HSE06 and 510 eV in PBEsol. Each relaxed cell was searched for lower electronic states. A strained one starts from the unstrained structure and magnetic order, so another form may come lower under strain. Dipoles come from the stress less the perfect supercell's, averaged over the defect's own symmetry. Charged formation energies have Kumagai and Oba's correction, with r²SCAN's static permittivity and its slope in the strain. Their dipoles take the band edge's own slope, in place of the program's estimated offset. A barrier is a plain difference of energies.", "known_error": "This kind missed its check against measurements. The main methods missed five measured migration volumes, all small, by 93% of their mean size on average. Only one was in a host with a gap, germanium, where r²SCAN has the right sign but over twice the size. No saddle's anisotropy was checked. A migration volume can depend on the supercell's size, mostly in oxides and Ge. In r²SCAN a larger supercell changed 13 of 77 migration volumes by over 10% and 0.5 Å³, with a median of 19% among those. Ten of them were among the 32 in oxides, and two among the five in Ge.", "definitions": "Strain and stress are positive in tension. The conventional cell's a lies along x and its b in the plane of x and y, and tensors are listed as xx, yy, zz, yz, xz and xy. The elastic dipole is minus the formation energy's slope in the strain, with the atoms' chemical potentials fixed. The relaxation volume is that energy's slope in the pressure, where 1 Å³ is 6.24 meV/GPa. It's the crystal's change of volume at a fixed number of sites. An atom's listed neighbours are only its nearest, and may leave out bonds that are over about a tenth longer. A charged defect's values depend on where its electrons go, and have the Fermi level tied to the valence band's top unless they name the conduction band. Where a strain splits either edge, dipoles and slopes take its mean. The barrier is the saddle's energy over the lowest form's, which needn't lie beside it, and leaves out the defect's formation. The migration dipole is the saddle's less the mean over the lowest form's orientations, and a positive migration volume means that pressure raises the barrier. Under biaxial strain the crystal is a film on the named plane with a free face, and under uniaxial stress a bar along the named direction with free sides, both by linear elasticity. Slopes are for the printed orientation under each equivalent plane or direction. The series takes at each sign the one that lowers the energy most, as if the defect could turn, and does so for the form and the saddle separately, so it gives the easiest copy of this hop, which needn't be enough for long-range travel. The barrier's slopes hold only while a strain splits the lowest form's orientations by less than kT.", "notes": ["This host's static permittivity grows quickly under tension, and its inverse is extrapolated linearly, so charged states' values there are less sure.", "This charge needn't be the stable one at a given Fermi level."], "host_crystal": {"space_group": "I4_1/amd", "a_b_c_Å": {"r²SCAN": [3.777, 3.777, 9.581], "HSE06": [3.759, 3.759, 9.586], "PBEsol": [3.77, 3.77, 9.553]}, "volume_per_atom_Å3": {"r²SCAN": 11.39, "HSE06": 11.29, "PBEsol": 11.31}, "bulk_modulus_GPa": {"r²SCAN": 189, "HSE06": 201, "PBEsol": 181}, "elastic_constants_in_r²SCAN_GPa": {"C11": 363, "C12": 159, "C13": 152, "C33": 209, "C44": 51, "C66": 65}, "band_gap_eV": {"r²SCAN": 2.52, "HSE06": 3.71, "PBEsol": 2.1}, "gap_under_pressure_meV_per_GPa": {"r²SCAN": -3.4, "HSE06": -1.3, "PBEsol": -7.5}}, "lowest_form": {"charge": 3, "net_spin_μB": 0, "structure_in_r²SCAN": {"point_group_within_0.1_Å": "mm2", "in_words": "One Ga lies between the sites, with 5 O at 1.88 to 1.94 Å. The host's other largest moves are O by 0.40 Å.", "nearest_atoms_Å": ["Ga 0.00 0.00 0.00", "O 0.00 -1.71 -0.78", "O 0.00 1.72 -0.78", "O 1.90 0.00 -0.10", "O -1.90 0.00 -0.10", "O 0.00 0.00 1.94"]}, "Bader_charges_and_volumes_in_r²SCAN": "Ga +1.96 e and 7.3 Å³; the perfect host's O -1.19 e and 13.6 Å³; the perfect host's Ti +2.37 e and 6.9 Å³", "elastic_dipole_eV": {"r²SCAN": [20.8, 16.6, 11.4, 0.0, 0.0, 0.0], "HSE06": [21.1, 17.4, 12.1, 0.0, 0.0, 0.0], "PBEsol": [20.4, 16.1, 11.2, 0.0, 0.0, 0.0]}, "relaxation_volume_Å3": {"r²SCAN": 11.8, "HSE06": 11.8, "PBEsol": 11.8}, "relaxation_volume_with_the_Fermi_level_at_the_conduction_band_Å3": {"r²SCAN": 10.1, "HSE06": 11.2, "PBEsol": 8.1}}, "saddle": {"charge": 3, "net_spin_μB": 0, "structure_in_r²SCAN": {"point_group_within_0.1_Å": "m", "in_words": "One Ga lies between the sites, with 4 O at 1.86 to 1.91 Å and 3 Ti at 2.67 to 2.69 Å.", "nearest_atoms_Å": ["Ga 0.00 0.00 0.00", "O 0.00 -1.26 1.37", "O -0.01 0.76 -1.71", "O 1.67 0.71 0.60", "O -1.67 0.71 0.60", "Ti 2.08 0.80 -1.47", "Ti -2.10 0.80 -1.48", "Ti -2.08 -1.33 1.09"]}, "Bader_charges_and_volumes_in_r²SCAN": "Ga +1.95 e and 7.2 Å³", "elastic_dipole_eV": {"r²SCAN": [23.0, 12.2, 12.1, -0.4, 0.0, 0.0], "HSE06": [23.5, 13.3, 12.3, -0.5, 0.0, 0.0], "PBEsol": [22.4, 12.1, 12.2, -0.4, 0.0, 0.0]}, "relaxation_volume_Å3": {"r²SCAN": 11.8, "HSE06": 11.7, "PBEsol": 12.1}, "relaxation_volume_with_the_Fermi_level_at_the_conduction_band_Å3": {"r²SCAN": 10.2, "HSE06": 11.0, "PBEsol": 8.5}}, "hop": {"largest_moves_between_its_ends": "Ga by (0.0, -1.9, -1.5) Å", "barrier_eV": {"r²SCAN": 0.87, "HSE06": 0.9, "PBEsol": 0.77}, "migration_dipole_eV": {"r²SCAN": [4.2, -6.5, 0.7, -0.4, 0.0, 0.0], "HSE06": [4.2, -6.0, 0.2, -0.5, 0.0, 0.0], "PBEsol": [4.1, -6.2, 1.0, -0.4, 0.0, 0.0]}, "migration_volume_Å3": {"r²SCAN": 0.0, "HSE06": -0.2, "PBEsol": 0.3}, "slopes_of_the_barrier": {"meV_per_%_of_biaxial_strain": {"(0 0 1)": {"r²SCAN": 33, "HSE06": 20, "PBEsol": 36}}, "meV_per_%_of_strain_under_uniaxial_stress": {"[1 0 0]": {"r²SCAN": -51, "HSE06": -53, "PBEsol": -46}, "[0 1 0]": {"r²SCAN": 77, "HSE06": 70, "PBEsol": 75}}}, "classical_rates_with_an_assumed_prefactor_of_1e13_per_s": {"at_400_°C": {"log10_of_hops_per_s": {"r²SCAN": 6.5, "HSE06": 6.3, "PBEsol": 7.2}, "factor_at_1_GPa_of_pressure": {"r²SCAN": 1.0, "HSE06": 1.0, "PBEsol": 0.96}, "range_of_the_methods_in_decades": 1.0}}}, "agreement_of_the_methods": "Each of the defect's volumes and slopes has 3 methods. Of the 7 that aren't close to zero, they agree on every sign, and their range is a median 14% of the largest size.", "series_in_r²SCAN": {"hydrostatic_pressure": {"volume_change_%": [-1.5, 0.0, 1.5], "pressure_GPa": [2.9, 0.0, -2.78], "lowest_form": {"mean_distance_from_Ga_to_its_5_nearest_O_Å": [1.902, 1.904, 1.906]}, "saddle": {"mean_distance_from_Ga_to_its_4_nearest_O_Å": [1.882, 1.889, 1.896]}, "barrier_eV": [0.879, 0.874, 0.877]}, "biaxial_strain_on_(0 0 1)": {"strain_%": [-2.0, -1.0, 0.0, 1.0, 2.0], "stress_GPa": [-5.89, -2.97, 0.0, 3.04, 6.17], "volume_change_per_unit_strain": 0.54, "lowest_form": {"mean_distance_from_Ga_to_its_5_nearest_O_Å": [1.893, 1.899, 1.904, 1.91, 1.914]}, "saddle": {"mean_distance_from_Ga_to_its_4_nearest_O_Å": [1.876, 1.881, 1.889, 1.905, 1.935]}, "barrier_eV": [0.835, 0.849, 0.874, 0.918, 0.985]}, "uniaxial_stress_along_[1 0 0]_unless_another_is_named": {"strain_%": [-1.0, 0.0, 1.0], "stress_GPa": [-2.46, 0.0, 2.42], "volume_change_per_unit_strain": 0.22, "lowest_form": {"direction": ["[0 1 0]", null, "[1 0 0]"], "mean_distance_from_Ga_to_its_5_nearest_O_Å": [1.903, 1.904, 1.908]}, "saddle": {"direction": ["[0 1 0]", null, "[1 0 0]"], "mean_distance_from_Ga_to_its_4_nearest_O_Å": [1.885, 1.889, 1.896]}, "barrier_eV": [0.821, 0.874, 0.857]}}, "run_times": ["r²SCAN relaxation and search for lower states of the perfect supercell, in the DFT code (162 atoms): 199 s on 8 vCPUs (AMD EPYC).", "r²SCAN relaxation and search for lower states, in the DFT code (163 atoms): 339 s on 8 vCPUs (Intel Xeon).", "r²SCAN relaxations and searches for lower states under strain of the perfect supercell, in the DFT code, 4 runs (162 atoms): 384 to 749 s each on 8 vCPUs (AMD EPYC).", "r²SCAN relaxations and searches for lower states under strain, in the DFT code (163 atoms): 2,143 s on 8 vCPUs (Intel Xeon).", "r²SCAN saddle search and search for lower states, in the DFT code (163 atoms): 1,506 s on 8 vCPUs (Intel Xeon).", "r²SCAN saddle searches and searches for lower states under strain, in the DFT code (163 atoms): 4,747 s on 8 vCPUs (Intel Xeon).", "HSE06 relaxation and search for lower states of the perfect supercell, in the DFT code (162 atoms): 39 s on one H200.", "HSE06 relaxation and search for lower states, in the DFT code (163 atoms): 37 s on one H100.", "HSE06 saddle search and search for lower states, in the DFT code (163 atoms): 41 s on one H100.", "PBEsol relaxation and search for lower states of the perfect supercell, in the DFT code (162 atoms): 100 s on 8 vCPUs (AMD EPYC).", "PBEsol relaxation and search for lower states, in the DFT code (163 atoms): 144 s on 8 vCPUs (Intel Xeon).", "PBEsol saddle search and search for lower states, in the DFT code (163 atoms): 260 s on 8 vCPUs (Intel Xeon)."]}